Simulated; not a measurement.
{"formula": "CuGeTe4", "space_group": "C2/m", "property": "relaxed structure and formation energy", "method": {"name": "r²SCAN+rVV10", "program": "dft"}, "notes": ["A learned potential took the relaxation's first steps, and DFT finished it. No distortion of lower symmetry was looked for, except any that an order of spins or orbitals brings, so the crystal may be unstable against one.", "The values with spin–orbit coupling rest on a further run, with no atom moved. All the others leave it out.", "The hull is built from a list of measured and predicted phases of these elements, in the same method. Most of those were relaxed by a learned potential and then loosely by DFT, which in a few left the potential's cell as it was.", "In our tests the cohesive energies of 22 transition metals missed by 0.4 eV per atom on average, and a compound carries its elements' errors in proportion.", "The states at the Fermi level are averaged over about 0.1 eV.", "A label such as Te1 counts that element's sites, in the structure's order.", "The formation energy is relative to fcc Cu, diamond Ge and trigonal Te.", "Our list of phases has no other structure of this formula, so none was compared."], "values": {"formation_energy_eV_per_atom": 0.03, "energy_above_hull_meV_per_atom": 98, "cohesive_energy_eV_per_atom": 3.0, "band_gap_eV": 0.0, "states_at_fermi_level_per_eV_per_atom": 0.55, "unenhanced_sommerfeld_coefficient_mJ_per_K2_per_mol_of_atoms": 1.29, "density_g_per_cm3": 7.12, "volume_Å3_per_atom": 25.12, "magnetic_order": "none", "formation_energy_with_spin_orbit_eV_per_atom": 0.029, "band_gap_with_spin_orbit_eV": 0.0, "states_at_fermi_level_with_spin_orbit_per_eV_per_atom": 0.55, "dimensions_of_bonding": 3, "is_polar": false, "nearest_neighbours_Å": {"Cu–Te": 2.68, "Ge–Te": 2.84}, "neighbours": {"Cu": "6 Te (2 at 2.68 and 4 at 2.76 Å) [CuTe₆ octahedron, angles 85 to 95°]", "Ge": "6 Te at 2.84 Å [GeTe₆ octahedron, angles 84 to 96°]", "Te1": "1 Cu at 2.68 Å, 2 Ge at 2.84 Å and 3 Te (2 at 3.19 and 1 at 3.30 Å)", "Te2": "2 Cu at 2.76 Å, 1 Ge at 2.84 Å and 3 Te at 3.30 Å"}, "lowest_mixture_of_other_formulas": [{"formula": "Cu3GeTe4", "space_group": "I-42m", "share_of_atoms": 0.444, "formation_energy_eV_per_atom": -0.117, "structure_is_by_analogy": true}, {"formula": "Te", "share_of_atoms": 0.333}, {"formula": "GeTe", "space_group": "R-3m", "share_of_atoms": 0.222, "formation_energy_eV_per_atom": -0.069, "structure_is_from": "Alexandria"}], "energy_above_that_mixture_meV_per_atom": 98}, "structure": {"cell": {"a": 12.665, "b": 4.086, "c": 7.015, "beta": 123.88}, "sites": [["Cu", "2a", 0, 0, 0], ["Ge", "2d", 0, 0.5, 0.5], ["Te", "4i", 0.1421, 0, 0.8266], ["Te", "4i", 0.3571, 0, 0.7]], "relaxed_in": "r²SCAN+rVV10", "before_relaxation": {"source": "a calculated one from the Alexandria database", "space_group": "C2/m", "cell": {"a": 12.678, "b": 4.144, "c": 7.133, "beta": 123.85}, "sites": [["Cu", "2a", 0, 0, 0], ["Ge", "2d", 0, 0.5, 0.5], ["Te", "4i", 0.1442, 0, 0.8249], ["Te", "4i", 0.3587, 0, 0.7058]]}}, "notes_on_the_results": {"notes": ["Through its 6 Te, Cu shares edges with 2 Cu and 4 Ge. Through its 6 Te, Ge shares edges with 4 Cu and 2 Ge.", "No lower state came from starting with parallel spins."], "on_the_method": {"known_error": "On compounds with a large volume per atom in our tests, it missed measured formation enthalpies by 0.06 eV per atom and volumes by 1.7% on average. Its competing phases and elements may have used any of our builds. Put on one zero, their energies agreed within 0.13 meV per atom in nine of ten, but about one magnetic run in fifty ended in another state."}}, "run_times": {"relaxation_and_ground_state": ["The learned potential PET-MAD, first guess at the structure, which DFT may not use (6 atoms): 13 s on 4 vCPUs (Intel Xeon).", "r²SCAN+rVV10 single point, 2 runs (6 atoms): 15 s (225 k-points, light settings) and 17 s (72 k-points, spin-polarised) on 4 vCPUs (Intel Xeon).", "r²SCAN+rVV10 single point, 3 runs (6 atoms): from 8 s (225 k-points, spin-polarised, light settings) to 10 s (576 k-points) on 16 vCPUs (Intel Xeon), summing to 27 s.", "r²SCAN+rVV10 relaxation, 2 runs (6 atoms): 17 s (576 k-points, 6 steps) and 20 s (270 k-points, 9 steps) on 16 vCPUs (Intel Xeon).", "r²SCAN+rVV10 single point with band energies (6 atoms, 288 k-points, bands at 418 k-points): 20 s on 16 vCPUs (Intel Xeon).", "r²SCAN+rVV10 single point with density of states (6 atoms, 135 k-points, 1,080-point k-mesh for the density of states): 10 s on 16 vCPUs (Intel Xeon).", "r²SCAN+rVV10+SOC single point with density of states (6 atoms, 135 k-points, 1,080-point k-mesh for the density of states): 44 s on 16 vCPUs (Intel Xeon).", "Together these used 40 vCPU-minutes."]}}